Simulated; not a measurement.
{"title": "GaCH₃(g) → GaCH₃*, on GaAs(111)B-2×2", "sort": "adsorption of a growth species", "process": "epitaxy on GaAs from the vapour, or its doping, pretreatment or contamination", "equation": "GaCH₃(g) → GaCH₃*", "surface": "GaAs(111)B-2×2: one As trimer and one rest atom in each 2×2 unit. It is clean. In the equation, * marks a group on the surface.", "molecules": ["monomethylgallium"], "series": [{"series": "adsorption of a growth species, as the face changes (reaction: GaCH₃(g) → GaCH₃*; crystal: GaAs; cover: none)", "what_changes": "the face", "here": "(111)B-2×2"}, {"series": "adsorption of a growth species, as the reaction changes (crystal: GaAs; face: (111)B-2×2; cover: none)", "what_changes": "the reaction", "here": "GaCH₃(g) → GaCH₃*"}, {"series": "adsorption of a growth species, as the crystal changes (reaction: GaCH₃(g) → GaCH₃*; face: (111)B-2×2; cover: none)", "what_changes": "the crystal", "here": "GaAs"}], "method": {"slab": "The slab has 6 atomic layers, and was built at the bulk's r²SCAN+rVV10 lattice constants. Its lowest two layers are held, as is the underside's ending of H on three dangling bonds in four and AsH₃ on the fourth. The top's reconstruction and cover were chosen, and weren't tested against others. For this record DFT relaxed all but the 45 held atoms of the slab's 102 (Ga₃₆As₄₈H₁₈), in a periodic cell of 13.83 by 13.83 Å at 60° (1.66 nm²) that is 27.5 Å high.", "dft": "Plane-wave PAW DFT in our DFT code, with a cutoff of 510 eV (around which the plane waves fade out), a 2×2 mesh of k-points shifted from Γ by 0.5 and 0.5 of a step, Gaussian smearing of 0.02 eV and a dipole correction. Each gas is one molecule in a box, at the same cutoff. Structures were converged on r²SCAN+rVV10's own forces, to 0.03 eV/Å unless a doubt says otherwise, by our optimiser, in which a learned potential only chooses the next point. Each energy is then a single point with a search for lower electronic states, magnetic ones included. The values in HSE06-D3(BJ), rev-vdW-DF2, RPBE and ωB97M-V are such single points on r²SCAN+rVV10's structures, and not those methods' own minima or saddles. RPBE has no dispersion term, so can put a state that dispersion binds, as it does a large adsorbed molecule, far too high.", "search": "Where a state's sites or forms were searched, that was done with the potential PET-MAD (PET-MAD-S 1.6, learned from r²SCAN without spin), with D3(BJ) added. DFT relaxed the lowest few, and its lowest is given, passing over any that were seen to have split or swapped atoms. A lower form may exist."}, "known_errors": ["This sort of step hasn't been checked against measurements. Where 17 of our saddles' energies from the gas were set against experiments, mostly for small molecules on silicon and metals, r²SCAN+rVV10 was off by 0.38 eV on average (70% of their mean size), and too low in 16. On the same structures the error was 0.30 eV (55%) in rev-vdW-DF2, 0.28 eV (51%) in RPBE.", "On our structures, mostly of non-metals, VASP's single points repeated 133 of r²SCAN+rVV10's barriers to 0.008 eV on average (1% of their mean size), and 159 reaction energies to 0.012 eV (1%). A finer k-mesh moved such values by under 0.01 eV on average (under 1%), and by 0.17 eV at most.", "Energies are electronic ones, extrapolated to no smearing, with no zero-point, thermal or entropy terms and no spin–orbit coupling. They hold for this slab and coverage, and the slab's size wasn't varied for this case."], "doubts": ["Some of these results are doubtful; see the notes after them."], "values": [{"quantity": "adsorption energy", "definition": "The energy with the molecule in the lowest place that was found, less that of the surface and the molecule apart, so it's negative where it binds. No path from the gas was calculated.", "eV": {"r²SCAN+rVV10": -2.02, "HSE06-D3(BJ)": -2.14, "rev-vdW-DF2": -1.63, "RPBE": -1.09, "ωB97M-V": -1.77}, "agreement": "The slab's 4 methods with dispersion agree on the sign, and span 0.51 eV, or 25% of r²SCAN+rVV10's value. RPBE, without dispersion, has the same sign as r²SCAN+rVV10."}], "states": {"about": "All of these are r²SCAN+rVV10's, unless a key names another method. An atom's number is its place in the cell, and a bonded neighbour is any atom within about 1.3 times the sum of the covalent radii, which at a saddle can be a mere contact. Bader's charges are left out where their basins were doubtful, and on a slab with covalent bonds between like atoms, where their signs can mislead. Löwdin's are on another scale, and are too positive by the electrons that their orbitals miss, as their mean shows. A slab's gap and edges are those of the whole thin slab at its k-points, surface states and underside included, so they aren't the material's own. Those points omit Γ, so they can overstate even the slab's gap, and serve only to compare states. Where a molecule has no bound empty level, its LUMO is a state of its box. The dipole is the whole cell's, and is positive where its positive end is on top.", "each": [{"state": "the surface", "formula": "Ga₃₆As₄₈H₁₈", "forms_relaxed_by_dft": 1, "loewdin_charges_e": {"mean of all atoms": 0.03}, "gap_eV": {"r²SCAN+rVV10": 1.77, "HSE06-D3(BJ)": 2.15}, "band_edges_from_the_vacuum_eV": {"r²SCAN+rVV10": {"highest_filled": -5.31, "lowest_empty": -3.54}, "HSE06-D3(BJ)": {"highest_filled": -5.48, "lowest_empty": -3.33}}, "dipole_e_Å": -1.54}, {"state": "GaCH₃ in the gas", "formula": "GaCH₃", "bonded_neighbours_Å": {"Ga1": "C2 2.02", "C2": "H5 1.10, H3 1.10, H4 1.10, Ga1 2.02"}, "loewdin_charges_e": {"Ga1": 0.39, "C2": -0.82, "mean of all atoms": 0.03}, "homo_lumo_gap_eV": {"r²SCAN+rVV10": 3.1, "HSE06-D3(BJ)": 3.63}}, {"state": "GaCH₃ on the surface", "formula": "Ga₃₇As₄₈CH₂₁", "forms_relaxed_by_dft": 4, "bonded_neighbours_Å": {"Ga103": "C104 1.96, As102 2.51, As101 2.51, As2 2.85", "C104": "H107 1.09, H106 1.09, H105 1.09, Ga103 1.96"}, "loewdin_charges_e": {"Ga103": 0.37, "C104": -0.74, "mean of all atoms": 0.03}, "gap_eV": {"r²SCAN+rVV10": 1.47, "HSE06-D3(BJ)": 1.91}, "band_edges_from_the_vacuum_eV": {"r²SCAN+rVV10": {"highest_filled": -5.11, "lowest_empty": -3.64}, "HSE06-D3(BJ)": {"highest_filled": -5.34, "lowest_empty": -3.43}}, "dipole_e_Å": -1.56, "positions_Å": "As2 11.43 -0.16 16.69; As101 11.22 -4.20 18.49; As102 8.04 -2.37 18.48; Ga103 10.47 -1.82 18.79; C104 11.09 -0.73 20.31; H105 10.81 -1.22 21.24; H106 12.17 -0.62 20.27; H107 10.63 0.26 20.27"}]}, "notes_on_the_results": {"doubts": ["With the molecule on it, the slab's own As101–As102 parted, so the adsorption energy includes that opening."]}, "run_times": ["relaxations with the learned potential PET-MAD and D3(BJ) (107 atoms): 148 s on 8 vCPUs (Intel Xeon).", "r²SCAN+rVV10 relaxation in our DFT code, with the learned potential PET-MAD choosing the steps, 5 runs (102 to 107 atoms): 184 to 318 s each on 16 vCPUs (AMD EPYC 9755, Intel Xeon).", "r²SCAN+rVV10 single point in our DFT code, with a search for lower electronic states, 5 runs (102 to 107 atoms): 309 to 714 s each on 16 vCPUs (AMD EPYC, Intel Xeon).", "rev-vdW-DF2 single point in our DFT code, with a search for lower electronic states, 2 runs (102 to 107 atoms): 183 to 296 s each on 16 vCPUs (AMD EPYC, Intel Xeon).", "RPBE single point in our DFT code, with a search for lower electronic states, 2 runs (102 to 107 atoms): 167 to 204 s each on 16 vCPUs (Intel Xeon).", "HSE06-D3(BJ) single point in our DFT code, with a search for lower electronic states, 2 runs (102 to 107 atoms): 1,601 to 2,208 s each on 32 vCPUs (Intel Xeon).", "ωB97M-V single point in our DFT code, with a search for lower electronic states, 2 runs (102 to 107 atoms): 4,064 to 6,542 s each on 32 vCPUs (AMD EPYC 9755, Intel Xeon).", "r²SCAN+rVV10 relaxation of a molecule in our DFT code, with the learned potential PET-MAD choosing the steps (5 atoms): 16 s on 8 vCPUs (AMD EPYC).", "r²SCAN+rVV10 single point of a molecule in our DFT code, with a search for lower electronic states (5 atoms): 24 s on 8 vCPUs (AMD EPYC).", "rev-vdW-DF2 single point of a molecule in our DFT code, with a search for lower electronic states (5 atoms): 12 s on 8 vCPUs (AMD EPYC).", "RPBE single point of a molecule in our DFT code, with a search for lower electronic states (5 atoms): 10 s on 8 vCPUs (AMD EPYC).", "HSE06-D3(BJ) single point of a molecule in our DFT code, with a search for lower electronic states (5 atoms): 21 s on 8 vCPUs (AMD EPYC).", "ωB97M-V single point of a molecule in our DFT code, with a search for lower electronic states (5 atoms): 65 s on 8 vCPUs (AMD EPYC)."]}